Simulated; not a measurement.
{"material": "amorphous Nb₅₉Ti₂₄Ta₁₁Ba₆ oxide", "family": "optical oxide films and glasses", "design": {"base": "Nb", "second": "Ti", "second_percent": 24, "third": "Ta", "third_percent": 11, "fourth": "Ba", "fourth_percent": 6}, "nominal_atomic_percent": {"Ba": 1.82, "Nb": 17.93, "O": 69.6, "Ta": 3.34, "Ti": 7.29}, "method": "The learned potential PET-MAD-S 1.6 cooled 6 melts of about 100 atoms (starting temperature 3200 to 3700 K) at 71 to 82 K/ps, with its pressure corrected to DFT's, to 45% of their starting temperature, and then to 300 K in a few ps. r²SCAN+rVV10 then relaxed each glass's atoms and volume at 0 K. Springs kept the hot anions from pairing. So fast a quench leaves more disorder than a real glass has, and the composition may really crystallise or unmix. VASP then calculated the cells in r²SCAN+rVV10 at one k-point, without spin. A cell counts as relaxed if no force is over 0.15 eV/Å. A learned potential proposes how the ions follow a strain or a field, and directions in which it slides are pinned. That can leave one cell's modulus a fifth too high. The moduli are Voigt's averages, an upper bound. Neighbours are counted within 1.32 times the cation's usual distance to its three nearest anions, and their means are over the cations. The mean bond length averages each kind of bond's median. The formation energy is from the elements' crystals and molecules, whose runs had their own cutoff and k-meshes, with no correction. The electrons' responses are plain r²SCAN's. The spectrum is of independent electrons on a finer mesh, with the empty bands raised by HSE06's shift. Tauc's line is fitted where α is 30,000 to 200,000 per cm, and no gap is given where it ends well below the cells' lowest transitions. The index is at 633 nm, from ε∞ in a finite field, with that spectrum's dispersion.", "check_against_measurements": {"summary": "Against measurements on dense films and bulk glasses of oxides and oxynitrides, this method's mean error, and its root-mean-square error in a change, were: density 1% low and 5% (45 cases); Young's modulus 18% low and 21% (29 cases); index 1% high and 3% (34 cases); dielectric constant κ 3% low and 37% (76 cases); Tauc gap 13% low and 23% (31 cases, and 1 with no value). Over amorphous materials of all sorts, they were 1% high and 2% for 50 bond lengths, and 1% high and 13% for 53 coordination numbers. No formation energy or thermal conductivity was compared.", "properties": {"density": {"bar": "met", "least_change_taken_as_resolved": "12%"}, "Young's modulus": {"bar": "missed, with an error in a change of 21% (23% among films), against a bar of 11% and 64% for predicting no change", "least_change_taken_as_resolved": "26%"}, "refractive index": {"bar": "missed, with an error in a change of 4.1% among films, against a bar of 3.5% and 19% for predicting no change", "least_change_taken_as_resolved": "7%"}, "dielectric constant κ": {"bar": "missed, with an error in a change of 37% (45% among films), against a bar of 15% and 90% for predicting no change", "least_change_taken_as_resolved": "57%"}, "Tauc gap": {"bar": "missed, with an error in a change of 23%, against a bar of 9% and 39% for predicting no change", "least_change_taken_as_resolved": "26%"}, "mean bond length": {"bar": "missed, with an error in a change of 2.7% among films, against a bar of 2% and 22% for predicting no change", "least_change_taken_as_resolved": "4%"}, "mean coordination number": {"bar": "missed, with an error in a change of 13% (15% among films), against a bar of 10% and 69% for predicting no change", "least_change_taken_as_resolved": "17%"}}}, "density_g_per_cm3": {"mean": 4.623, "standard_error": 0.043, "cells": 6}, "youngs_modulus_gpa": {"mean": 72.07, "standard_error": 2.83, "cells": 4}, "refractive_index": {"mean": 2.156, "standard_error": 0.019, "cells": 4}, "static_dielectric_constant": {"mean": 23.324, "standard_error": 1.657, "cells": 4}, "tauc_gap_ev": {"mean": 4.139, "standard_error": 0.049, "cells": 4}, "mean_coordination": {"mean": 5.667, "standard_error": 0.047, "cells": 6}, "mean_bond_length_angstrom": {"mean": 2.021, "standard_error": 0.008, "cells": 6}, "formation_energy_ev_per_atom": {"mean": -2.999, "standard_error": 0.006, "cells": 6}, "reuss_lower_bound_on_youngs_modulus_gpa": 64.693, "neighbours": {"Ba": {"O": {"number": 8.636, "median_distance_angstrom": 2.847}}, "Nb": {"O": {"number": 5.602, "median_distance_angstrom": 1.951}}, "O": {"Ba": {"number": 0.227, "median_distance_angstrom": 2.847}, "Nb": {"number": 1.444, "median_distance_angstrom": 1.951}, "Ta": {"number": 0.272, "median_distance_angstrom": 1.952}, "Ti": {"number": 0.532, "median_distance_angstrom": 1.892}}, "Ta": {"O": {"number": 5.7, "median_distance_angstrom": 1.952}}, "Ti": {"O": {"number": 5.068, "median_distance_angstrom": 1.892}}}, "spectrum": {"note": "Near and below the gap it includes the defect states that so fast a quench leaves.", "photon_energy_ev": [3.1, 3.6, 4.1, 4.6, 5.1, 5.6, 6.1, 6.6, 7.1], "epsilon_2": [0.0, 0.0, 0.009, 0.665, 2.72, 4.941, 5.742, 5.707, 5.359]}, "notes_on_the_results": {"remarks": ["Cell 4 gave no elastic constants. They came out unstable, which this method's noise can cause.", "Cell 5 gave no elastic constants. They came out unstable, which this method's noise can cause.", "HSE06's highest filled and lowest empty levels at Γ, which may be a defect's, lie 4.32, 4.14, 4.28, 4.14 eV apart in the cells. It puts the six levels on each side of the gap 1.09 eV further apart, on average, than r²SCAN does.", "Tauc's line is fitted to the cells' mean r²SCAN spectrum of independent electrons, raised by that much, where α is 30,000 to 200,000 cm⁻¹. α first reaches 10,000 cm⁻¹ at 4.35 eV and 100,000 cm⁻¹ at 4.80 eV.", "The cells' own indices are 2.103, 2.193, 2.154, 2.174, and those cells' mean density is 4.621 g/cm³."]}, "run_times": ["melt and quench on the learned potential PET-MAD-S 1.6 (with VASP's single points, to correct its pressure), 6 runs (98 to 102 atoms): 7,977 to 8,706 s each on 4 vCPUs (AMD EPYC, Intel Xeon).", "r²SCAN+rVV10 relaxation in VASP, 6 runs (98 to 102 atoms): 700 to 1,755 s each on 16 vCPUs (AMD EPYC, Intel Xeon).", "r²SCAN response to a field in VASP, 4 runs (98 to 102 atoms): 3,051 to 4,294 s each on 16 vCPUs (AMD EPYC, Intel Xeon).", "r²SCAN response to a field in VASP (again, by damped steps, as the Born charges had missed their sum rule), 3 runs (98 to 102 atoms): 3,084 to 6,692 s each on 16 vCPUs (AMD EPYC, Intel Xeon).", "r²SCAN+rVV10 force constants in VASP, 4 runs (98 to 102 atoms): 886 to 1,309 s each on 16 vCPUs (AMD EPYC, Intel Xeon).", "r²SCAN+rVV10 elastic constants in VASP, 4 runs (98 to 102 atoms): 1,253 to 4,883 s each on 16 vCPUs (AMD EPYC).", "HSE06 levels in VASP, 4 runs (98 to 102 atoms): 372 to 506 s each on 16 vCPUs (AMD EPYC, Intel Xeon).", "r²SCAN optical spectrum in VASP, 4 runs (98 to 102 atoms): 791 to 1,919 s each on 16 vCPUs (AMD EPYC, Intel Xeon).", "r²SCAN+rVV10 elastic constants in VASP, with no result, 2 runs: 1,712 to 2,892 s each on 16 vCPUs (AMD EPYC)."]}